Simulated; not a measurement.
{"material": "amorphous SiO₂/largely crystalline HfO₂ with an oxide layer of 50% Nb and 50% Sc", "family": "dipole layers between amorphous silica and largely crystalline hafnia", "design": {"dopant": "Sc", "codopant": "Nb", "share": 50}, "added_cations_1e14_per_cm2": {"Nb": 3.63, "Sc": 3.63}, "method": "Learned potentials made this structure. NEP89 quenched the two films, and PET-MAD relaxed them, and then, with every mass set to 25 u, melted the middle of the stack at 5000 K, held it at 3200 K for 4.5 ps, cooled it to 1400 K in 9 ps and then to 100 K, and relaxed it. r²SCAN at 500 eV (PAW, Γ point, dipole correction) then relaxed it for up to 12 steps, towards 0.12 eV/Å. Atoms tagged 0 stayed where the potentials put them, and those tagged 2 moved as one body. The undoped stacks' and crystalline oxides' values were calculated beforehand in the DFT code, with the same PAW files. A threshold shift is the vacuum step of a blank, which is the same stack with a layer of HfO₂, less this stack's.", "check_against_measurements": "This method missed its check: for six elements, differences between mean shifts were 0.32 V off, where 0.25 was allowed and predicting no change gives 0.44. That supports a large change's direction, and not its size. The other quantities are unchecked. No measured shift was compared for Nb. Measured with Sc alone, in other stacks: −0.05 V for a whole film of its oxide, with fixed charge taken out (Adachi et al., ECS Transactions 11(4), 157, 2007).", "limits": "There is no silicon channel, gate metal or fixed charge, and the layer was put at the interface by hand. The potentials have no explicit long-range electrostatics. PET-MAD's energies favour large dipoles more than r²SCAN's do, so it probably exaggerates differences between layers. The slab's free faces can set its gap. The melt's height is fixed by an assumed volume for each oxide, which the added thickness mostly repeats.", "note": "This is one small glass. Its step scatters from glass to glass by 0.6 to 1.2 V, depending on the layer, so only the mean of many is a prediction. A state's shares are as the DFT code divides it among the atoms, and another division would give other shares.", "zero_of_the_shifts": "The blank only adds HfO₂ to HfO₂, which should shift nothing, yet its vacuum step lies 0.26 ± 0.05 V from that of the stack with no layer, for an unknown cause. So the zero of these shifts is unsure by about that much, and those from the blank were mostly more negative than the measured ones. This layer's mean shift is negative from the blank and positive from the stack with no layer, so the calculation doesn't show which way it moves a threshold.", "threshold_shift_of_all_cells_V": {"mean": -0.1, "standard_error": 0.065, "cells": 128, "mean_from_the_stack_with_no_layer": 0.164}, "r2SCAN": {"vacuum_step_hafnia_less_silica_eV": -2.159, "slab_gap_eV": 3.298, "highest_filled_state_shares": {"O": 0.94, "Si": 0.02, "Hf": 0.0, "Nb": 0.01, "Sc": 0.02}, "lowest_empty_state_shares": {"O": 0.34, "Si": 0.0, "Hf": 0.05, "Nb": 0.52, "Sc": 0.1}, "threshold_shift_V": 0.533, "largest_force_left_eV_per_angstrom": 0.084, "dopants": {"Nb": {"effective_coordination_number": 4.6, "oxygen_bond_angstrom": 1.929, "share_of_its_oxygens_on_Si": 0.26, "share_of_its_oxygens_on_Hf": 0.53}, "Sc": {"effective_coordination_number": 4.69, "oxygen_bond_angstrom": 2.048, "share_of_its_oxygens_on_Si": 0.33, "share_of_its_oxygens_on_Hf": 0.67}}, "Si_O_Si_bridges": 40, "oxygens_on_one_Si": 16, "O_O_bonds": 0}, "structure_from_the_learned_potentials": {"cell_angstrom": [10.5, 10.5, 29.0], "elements": "O Si O O O O O O O O O O O Si Si Si O O Si Si O O O O Si Si O Si Si O Si O Si O O O O Si O Si Si O O O Si O O O O O Si O O O O O O O Si O Si O Si O O Si Si Si Si O O O O Hf O O O Hf O O O Hf O O Hf O O Hf Hf O O Hf O O O O Hf O O O O Hf Hf O Hf O Hf Hf O Hf O O O Hf O O Hf O O Hf O O O Hf Hf O Hf O O O O Hf Hf O O Hf O O O O O Hf O O O Nb Nb O O Sc O O Nb Sc Sc O Sc O O O O Nb O O O O O O", "tags": "100110001110111100110010000011100110110001111101011010011110000111001100121121222111221122211111122121222221211212221121221121112212211221112221111111111111111111111111", "positions_angstrom": [[7.688, 6.541, 12.744], [8.002, 7.991, 5.959], [7.133, 3.147, 7.33], [8.048, 6.482, 9.378], [1.383, 8.272, 9.494], [8.863, 3.274, 5.422], [6.727, 7.056, 5.572], [1.797, 2.548, 8.409], [8.786, 3.268, 14.6], [0.619, 4.913, 19.984], [1.366, 5.844, 10.451], [3.029, 1.208, 6.495], [0.383, 10.058, 11.323], [4.702, 0.401, 11.806], [10.26, 1.013, 11.774], [5.93, 4.579, 15.75], [7.755, 9.486, 5.297], [6.931, 1.698, 5.073], [3.412, 2.958, 12.597], [1.914, 7.034, 14.21], [6.109, 5.636, 7.705], [7.339, 0.576, 7.433], [0.265, 2.05, 10.566], [2.779, 5.827, 8.31], [5.842, 5.8, 6.118], [6.678, 1.872, 8.2], [9.803, 2.257, 7.878], [6.895, 0.259, 5.875], [4.598, 8.823, 9.362], [7.149, 4.683, 16.799], [1.409, 5.133, 11.913], [10.271, 7.116, 8.09], [10.006, 3.238, 6.559], [1.428, 8.54, 13.919], [7.311, 3.516, 11.916], [5.298, 10.439, 5.877], [6.042, 5.266, 10.302], [7.305, 1.997, 11.362], [10.113, 4.796, 7.005], [2.876, 5.554, 6.711], [8.895, 7.682, 8.748], [7.092, 1.999, 9.737], [8.66, 1.173, 11.704], [4.829, 9.97, 10.471], [0.334, 9.43, 9.83], [0.044, 8.814, 16.388], [8.03, 8.326, 7.544], [2.33, 3.842, 11.78], [1.516, 6.285, 6.126], [3.648, 1.64, 11.682], [5.552, 1.802, 16.316], [4.183, 9.732, 8.042], [6.142, 1.101, 12.047], [0.881, 2.665, 5.91], [4.234, 6.1, 5.987], [9.328, 8.831, 9.766], [2.027, 6.357, 12.773], [3.602, 7.653, 9.947], [2.238, 6.872, 9.509], [3.01, 3.944, 6.517], [10.464, 6.344, 6.666], [6.355, 4.455, 5.303], [4.367, 0.51, 7.08], [6.252, 5.504, 14.477], [0.565, 0.16, 8.792], [6.44, 6.314, 9.144], [2.219, 2.569, 6.829], [7.271, 3.165, 5.717], [0.461, 1.78, 8.958], [5.891, 7.864, 9.132], [9.401, 7.14, 5.66], [5.075, 1.674, 7.983], [9.344, 2.364, 18.276], [9.236, 10.214, 23.499], [5.734, 7.016, 18.395], [7.501, 2.134, 20.169], [5.736, 8.75, 22.106], [9.374, 6.16, 19.833], [2.236, 0.973, 21.919], [2.237, 3.499, 22.107], [7.486, 1.007, 23.875], [1.749, 9.374, 17.523], [5.736, 9.805, 18.254], [5.986, 8.261, 14.44], [7.485, 7.632, 22.395], [3.984, 6.258, 23.867], [5.708, 3.966, 18.914], [2.192, 1.031, 19.791], [2.236, 10.216, 23.5], [3.987, 9.066, 23.927], [9.234, 0.968, 21.916], [6.003, 0.879, 19.545], [7.726, 4.916, 19.888], [5.067, 6.616, 12.138], [1.223, 6.257, 15.465], [7.454, 7.33, 20.348], [5.436, 9.069, 16.315], [3.986, 1.008, 23.87], [2.236, 8.748, 22.108], [7.785, 10.149, 19.623], [5.737, 6.224, 21.914], [3.822, 3.641, 18.365], [3.986, 2.383, 22.4], [9.236, 3.494, 22.111], [5.736, 4.967, 23.496], [7.483, 3.818, 23.926], [3.984, 7.634, 22.397], [0.482, 3.652, 18.414], [7.485, 9.066, 23.922], [5.741, 5.776, 19.881], [3.686, 7.38, 20.252], [0.487, 3.815, 23.926], [3.517, 8.526, 16.698], [5.737, 10.217, 23.499], [9.238, 8.745, 22.108], [0.483, 6.256, 23.876], [0.151, 9.829, 14.573], [3.733, 4.928, 19.995], [9.239, 6.217, 21.915], [7.272, 8.372, 18.605], [2.23, 6.222, 21.917], [3.986, 3.817, 23.925], [2.266, 4.985, 18.013], [9.36, 0.934, 19.747], [0.485, 7.628, 22.401], [3.015, 10.076, 18.884], [7.675, 3.63, 18.349], [0.463, 2.223, 20.289], [0.486, 9.065, 23.927], [7.485, 6.259, 23.867], [0.466, 10.426, 19.001], [2.236, 4.966, 23.499], [7.485, 2.38, 22.401], [2.075, 2.381, 18.24], [4.115, 1.943, 19.98], [0.486, 2.38, 22.4], [5.736, 3.5, 22.105], [9.558, 5.054, 17.961], [1.647, 7.336, 18.033], [1.505, 0.281, 15.949], [5.738, 0.974, 21.918], [9.236, 4.965, 23.499], [0.484, 1.005, 23.871], [9.158, 7.598, 18.449], [9.093, 6.089, 15.23], [7.711, 7.339, 14.361], [6.136, 5.105, 12.237], [6.469, 1.849, 17.72], [4.043, 2.121, 16.852], [10.136, 6.941, 16.828], [7.282, 8.224, 16.566], [3.464, 7.0, 14.69], [2.203, 6.333, 19.781], [4.419, 8.028, 13.205], [3.088, 6.457, 16.638], [5.614, 0.372, 15.626], [2.205, 2.137, 15.802], [0.664, 3.521, 16.09], [4.212, 9.923, 12.968], [8.925, 8.756, 14.162], [4.752, 3.896, 12.67], [10.041, 4.401, 14.705], [0.137, 4.681, 12.873], [5.912, 2.999, 15.314], [4.489, 4.883, 16.589], [0.596, 7.367, 20.359], [0.163, 0.984, 13.36], [2.873, 2.618, 14.081]]}, "structure_after_r2SCAN": {"cell_angstrom": [10.5, 10.5, 29.0], "elements": "O Si O O O O O O O O O O O Si Si Si O O Si Si O O O O Si Si O Si Si O Si O Si O O O O Si O Si Si O O O Si O O O O O Si O O O O O O O Si O Si O Si O O Si Si Si Si O O O O Hf O O O Hf O O O Hf O O Hf O O Hf Hf O O Hf O O O O Hf O O O O Hf Hf O Hf O Hf Hf O Hf O O O Hf O O Hf O O Hf O O O Hf Hf O Hf O O O O Hf Hf O O Hf O O O O O Hf O O O Nb Nb O O Sc O O Nb Sc Sc O Sc O O O O Nb O O O O O O", "tags": "100110001110111100110010000011100110110001111101011010011110000111001100121121222111221122211111122121222221211212221121221121112212211221112221111111111111111111111111", "positions_angstrom": [[8.155, 6.601, 12.445], [8.002, 7.991, 5.959], [7.133, 3.147, 7.33], [8.038, 6.5, 9.396], [1.442, 8.356, 9.343], [8.863, 3.274, 5.422], [6.727, 7.056, 5.572], [1.797, 2.548, 8.409], [9.105, 3.345, 14.534], [1.079, 5.137, 19.671], [1.319, 5.999, 10.407], [3.029, 1.208, 6.495], [0.469, 10.085, 11.287], [4.852, 0.493, 11.784], [10.371, 1.074, 11.718], [6.365, 4.784, 15.479], [7.755, 9.486, 5.297], [6.931, 1.698, 5.073], [3.574, 3.081, 12.282], [2.371, 7.001, 13.913], [6.109, 5.636, 7.705], [7.339, 0.576, 7.433], [0.32, 2.102, 10.518], [2.779, 5.827, 8.31], [5.842, 5.8, 6.118], [6.678, 1.872, 8.2], [9.803, 2.257, 7.878], [6.895, 0.259, 5.875], [4.623, 8.828, 9.359], [7.597, 4.906, 16.502], [1.565, 5.092, 11.713], [10.271, 7.116, 8.09], [10.006, 3.238, 6.559], [1.884, 8.472, 13.478], [7.519, 3.58, 11.826], [5.298, 10.439, 5.877], [6.046, 5.159, 10.175], [7.446, 2.043, 11.323], [10.113, 4.796, 7.005], [2.876, 5.554, 6.711], [8.895, 7.682, 8.748], [7.148, 1.991, 9.718], [8.77, 1.184, 11.687], [4.95, 9.866, 10.573], [0.359, 9.446, 9.788], [0.556, 8.947, 16.02], [8.03, 8.326, 7.544], [2.475, 3.83, 11.362], [1.516, 6.285, 6.126], [3.85, 1.72, 11.444], [6.03, 2.012, 15.969], [4.183, 9.732, 8.042], [6.285, 1.177, 12.039], [0.881, 2.665, 5.91], [4.234, 6.1, 5.987], [9.366, 8.812, 9.781], [2.454, 6.074, 12.635], [3.606, 7.686, 9.987], [2.253, 6.936, 9.451], [3.01, 3.944, 6.517], [10.464, 6.344, 6.666], [6.355, 4.455, 5.303], [4.367, 0.51, 7.08], [6.612, 5.71, 14.198], [0.53, 0.178, 8.756], [6.443, 6.31, 9.118], [2.219, 2.569, 6.829], [7.271, 3.165, 5.717], [0.463, 1.79, 8.927], [5.873, 7.846, 9.073], [9.401, 7.14, 5.66], [5.075, 1.674, 7.983], [9.808, 2.571, 17.954], [9.712, 10.431, 23.147], [6.184, 7.198, 18.036], [7.973, 2.335, 19.822], [6.212, 8.968, 21.753], [9.842, 6.394, 19.48], [2.712, 1.191, 21.567], [2.713, 3.716, 21.755], [7.962, 1.225, 23.522], [2.257, 9.555, 17.167], [6.195, 10.018, 17.857], [6.413, 8.464, 14.014], [7.961, 7.849, 22.043], [4.46, 6.476, 23.514], [6.182, 4.161, 18.608], [2.666, 1.215, 19.435], [2.712, 10.433, 23.148], [4.463, 9.283, 23.574], [9.71, 1.185, 21.564], [6.482, 1.074, 19.159], [8.201, 5.14, 19.558], [5.627, 6.868, 11.884], [1.693, 6.368, 15.248], [7.911, 7.565, 19.988], [5.909, 9.304, 15.867], [4.462, 1.225, 23.518], [2.712, 8.966, 21.756], [8.256, 10.362, 19.226], [6.213, 6.442, 21.562], [4.301, 3.828, 18.048], [4.462, 2.6, 22.047], [9.712, 3.711, 21.758], [6.212, 5.185, 23.143], [7.959, 4.035, 23.573], [4.46, 7.852, 22.045], [0.954, 3.85, 18.11], [7.961, 9.283, 23.57], [6.206, 5.99, 19.54], [4.173, 7.585, 19.906], [0.963, 4.032, 23.573], [4.004, 8.726, 16.305], [6.213, 10.434, 23.147], [9.714, 8.962, 21.755], [0.959, 6.473, 23.523], [0.67, 9.84, 14.19], [4.211, 5.124, 19.674], [9.715, 6.435, 21.562], [7.705, 8.573, 18.216], [2.706, 6.44, 21.564], [4.463, 4.035, 23.573], [2.738, 5.176, 17.723], [9.832, 1.135, 19.392], [0.962, 7.846, 22.048], [3.502, 10.26, 18.543], [8.142, 3.836, 18.039], [0.94, 2.428, 19.943], [0.963, 9.282, 23.574], [7.961, 6.476, 23.514], [0.943, 10.648, 18.625], [2.712, 5.184, 23.146], [7.961, 2.598, 22.048], [2.547, 2.569, 17.9], [4.584, 2.142, 19.631], [0.962, 2.597, 22.047], [6.212, 3.717, 21.752], [10.038, 5.262, 17.636], [2.177, 7.539, 17.727], [2.036, 0.379, 15.573], [6.215, 1.191, 21.566], [9.712, 5.183, 23.147], [0.96, 1.223, 23.518], [9.602, 7.808, 18.076], [9.502, 6.217, 14.929], [8.134, 7.478, 13.983], [6.351, 5.169, 12.07], [6.952, 2.067, 17.369], [4.519, 2.287, 16.517], [10.562, 7.1, 16.466], [7.704, 8.41, 16.183], [3.932, 7.077, 14.358], [2.679, 6.527, 19.442], [4.75, 8.232, 12.874], [3.586, 6.658, 16.348], [6.178, 0.61, 15.248], [2.617, 2.264, 15.547], [1.072, 3.65, 15.873], [4.357, 10.148, 13.046], [9.42, 8.836, 13.824], [4.873, 4.074, 12.429], [10.371, 4.465, 14.536], [0.324, 4.644, 12.67], [6.342, 3.232, 14.983], [4.938, 5.058, 16.317], [1.064, 7.598, 20.007], [0.414, 1.128, 13.243], [3.05, 2.81, 13.776]]}, "run_times": ["melt and quench of 2 cells with the learned potential PET-MAD, 64 runs (168 atoms): 2,104 to 5,550 s each on 4 vCPUs (AMD EPYC, Intel Xeon).", "r²SCAN relaxation, 128 runs (168 atoms): 101 to 1,248 s each on 16 vCPUs (AMD EPYC, Intel Xeon).", "HSE06 single point, 4 runs (168 atoms): 422 to 907 s each on 16 vCPUs (AMD EPYC, Intel Xeon)."]}